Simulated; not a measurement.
{"formula": "BiCuIrO6", "space_group": "Pc", "property": "magnetic ground state among collinear orders", "method": {"name": "r²SCAN+U (U = 3 eV on Cu)", "program": "dft", "known_error": "It can choose the wrong order, or give one to a crystal that really has none, and on three antiferromagnets of divalent Cu in our tests, r²SCAN with a U made the strongest coupling 1.3 to 1.9 times the measured one. Its competing phases and elements may have used any of our builds. Put on one zero, their energies agreed within 0.13 meV per atom in nine of ten, but about one magnetic run in fifty ended in another state."}, "notes": ["The moments are spins alone, and a site's is that within a sphere whose radius is about 0.4 of its atom's shortest bond. That holds only a third to three quarters of a 4d or 5d ion's spin.", "A label such as O1 counts that element's sites, in the structure's order.", "The values with spin–orbit coupling rest on a further run, with no atom moved and the spins started along c. All the others leave it out.", "The ground state's band edges weren't searched for again with spin–orbit coupling, so its gap with that may be too wide. The ground state's two gaps alone don't show whether spin–orbit coupling has inverted the bands.", "The magnetic orders were compared without spin–orbit coupling, which is strong on Ir, and can change which is lowest.", "Where Cu is beyond divalent, the gap and the moments can be false: r²SCAN with a U gave both to LaCuO₃, whose films are paramagnetic metals (Wang et al., arXiv:2504.07369, 2025).", "With a U, an order of the d orbitals can distort a crystal far more than it really does."], "caution": "Some of these results are doubtful; see the notes after them.", "values": {"magnetic_order": "antiferromagnetic", "kind_of_order_is_decided_in_this_method": true, "net_moment_μB_per_formula_unit": 0.0, "site_moments_μB": {"Cu": [0.73, -0.73], "Ir": [0.74, -0.74], "O1": [0.1, -0.1], "O4": [0.11, -0.11], "O3": [0.16, -0.16], "O6": [0.08, -0.08], "O5": [0.19, -0.19], "O2": [0.05, -0.05]}, "with_spin_orbit": {"sizes_of_spin_moments_μB": {"Cu": 0.73, "Ir": 0.67, "O": {"from": 0.04, "to": 0.17}}}, "without_it_on_the_same_k_points": {"sizes_of_spin_moments_μB": {"Cu": 0.73, "Ir": 0.74, "O": {"from": 0.05, "to": 0.19}}}, "list_of_orders": [{"order": "the ground state's order (spins opposed in none of the Cu–Ir pairs at 3.30 Å, half at 3.64 Å, half of the Cu–Cu pairs at 4.64 Å and none of the Cu–Ir pairs at 6.44 Å)", "energy_meV_per_magnetic_atom": -10.0}, {"order": "spins opposed in none of the Cu–Ir pairs at 3.30 Å, half at 3.64 Å, all of the Cu–Cu pairs at 4.64 Å and all of the Cu–Ir pairs at 6.44 Å", "energy_meV_per_magnetic_atom": -8.8}, {"order": "spins opposed in none of the Cu–Ir pairs at 3.30 Å, half at 3.64 Å, half of the Cu–Cu pairs at 4.64 Å and all of the Cu–Ir pairs at 6.44 Å", "energy_meV_per_magnetic_atom": -8.2}, {"order": "spins opposed in all of the Cu–Ir pairs at 3.30 Å, half at 3.64 Å, half of the Cu–Cu pairs at 4.64 Å and none of the Cu–Ir pairs at 6.44 Å", "energy_meV_per_magnetic_atom": -7.7}, {"order": "parallel spins", "energy_meV_per_magnetic_atom": 0}, {"order": "Cu opposed to Ir (spins opposed in all of the Cu–Ir pairs at 3.30 Å, all at 3.64 Å, none of the Cu–Cu pairs at 4.64 Å and all of the Cu–Ir pairs at 6.44 Å)", "energy_meV_per_magnetic_atom": 20}]}, "structure": {"cell": {"a": 4.689, "b": 4.681, "c": 10.601, "beta": 114.64}, "sites": [["Bi", "2a", 0, 0.234, 0], ["Cu", "2a", 0.333, 0.2557, 0.3317], ["Ir", "2a", 0.6607, 0.2663, 0.6679], ["O", "2a", 0.321, 0.0897, 0.5011], ["O", "2a", 0.3635, 0.4456, 0.1735], ["O", "2a", 0.6166, 0.0583, 0.8177], ["O", "2a", 0.6778, 0.4632, 0.5097], ["O", "2a", 0.9488, 0.0147, 0.1664], ["O", "2a", 0.9945, 0.4567, 0.8189]], "relaxed_in": "r²SCAN+U (U = 3 eV on Cu)", "starting_structure": "a calculated one from the Alexandria database"}, "ground_state": {"method": "r²SCAN+U", "program": "dft", "energy_above_hull_meV_per_atom": 29}, "notes_on_the_results": {"notes": ["By their coarse meshes of k-points, the list's energies can be several meV off.", "The crystal's relaxation began in space group P4_2nm with 18 atoms in the primitive cell, and didn't keep that symmetry.", "Spins are parallel out to 3.24 Å, and opposed in all of the Cu–Ir pairs at 3.55 Å and in all at 3.66 Å. The spins form (010) layers 2.2 to 2.4 Å apart, two up and two down. In the usual tetragonal axes of the undistorted crystal, they are (100) layers.", "This is the lowest state found from 15 collinear starts. The list's distances and energies, per Cu or Ir atom, are from rougher runs with fewer k-points, on the structure to which parallel spins first relaxed. With the two compared states relaxed and with the full k-points, this state lies 19.0 meV per Cu or Ir atom below parallel spins. The list leaves out further states, from −5.5 up.", "Parallel spins gain 15.1 meV per Cu or Ir atom by a distortion that changes the crystal's symmetry, to which an opposed order led, and the comparison allows for that.", "The electrons with a U may settle in several states, and this is the lowest that a search found in this cell. The orbitals with a U have less symmetry than the starting structure, and the atoms were free to follow.", "The crystal has moments on Ir, which has no U, and in our tests on such compounds so narrow a gap in r²SCAN+U was typically a seventh of HSE06's."]}}